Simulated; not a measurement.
{"formula": "HfNbTe4", "space_group": "P-3m1", "property": "optical response and colour of a metal", "method": {"name": "r²SCAN+rVV10", "program": "dft", "known_error": "In our tests on 21 metals, its reflectance near 633 nm missed the measured one by 4 percentage points in the median, but by 19 to 28 in copper, TiN and AuAl₂, and in an earlier test by 38 in VN."}, "notes": ["The spectrum is that of independent particles, without local fields or spin–orbit coupling. The free electrons' damping isn't calculated, but taken as 0.1 eV. The transitions between bands are smeared by 0.1 eV, and their lifetimes, which would smooth peaks and dips, are left out.", "A reflectance is a flat surface's at normal incidence, and the colour is that of its mirror reflection in daylight. They and ε are means over polarisations. The film is free-standing and has that mean ε, and the sunlight is AM1.5G. The sphere is far smaller than the wavelength, and a value for a range is a mean over photon energy. The dip is the lowest clear local minimum from 390 to 750 nm, and its place is only rough.", "These are the figures of the magnetic order that is given, and can change much with that order. The plasma energy and colour can be far off if the moments are false. Local fields would change ε most for light polarised perpendicular to its layers.", "The lowest plasmon is taken as the first energy at which ε₁ rises through zero with an ε₂ under 2, or under 5 if that zero is sharp. The strongest peak of energy loss can lie far higher. Over 8 eV ε₁ often grazes zero, so the plasmon can be many eV wide, and another zero could have counted. Its energy hasn't been tested against measurement."], "caution": "The crystal's structure or ground state is in some doubt; see the notes after the results.", "structure": {"cell": {"a": 3.835, "c": 13.593}, "sites": [["Hf", "1a", 0, 0, 0], ["Nb", "1b", 0, 0, 0.5], ["Te", "2d", "1/3", "2/3", 0.1329], ["Te", "2d", "1/3", "2/3", 0.6292]], "relaxed_in": "r²SCAN+rVV10", "starting_structure": "a calculated one, made by putting other elements into a structure from the Materials Project or the Crystallography Open Database and relaxing it with the learned potential PET-OMat"}, "values": {"unscreened_plasma_energy_of_free_electrons_eV": 2.76, "least_unscreened_plasma_energy_over_polarisations_eV": 0.68, "polarisation_of_plasmon_and_onset": "across c", "lowest_plasmon_eV": 17.92, "interband_onset_eV": null, "reflectance_percent": {"450 nm": 29, "550 nm": 32, "633 nm": 45, "650 nm": 48}, "permittivity_at_633_nm": {"ε1": 0.59, "ε2": 7.1}, "dip_in_reflectance": {"wavelength_nm": 480, "reflectance_percent": 28}, "interband_ε2": {"0.5 eV": 11, "0.75 eV": 17, "1 eV": 19, "1.25 eV": 25, "1.5 eV": 18, "2 eV": 6.7, "3 eV": 6.6, "5 eV": 8.3}, "colour_CIELAB": {"L*": 65, "a*": 9, "b*": 7, "C*": 12}, "sunlight_absorbed_by_an_opaque_piece_percent": 56, "daylight_through_a_10_nm_film_percent": 54, "width_of_hyperbolic_range_eV": 0.17, "absorption_of_a_small_sphere_in_water_um2_per_um3": {"400 to 700 nm": 18, "700 to 1350 nm": 5.3}, "mean_interband_ε2_from_800_to_2500_nm": 19}, "ground_state": {"method": "r²SCAN+rVV10", "program": "dft", "energy_above_hull_meV_per_atom": 41, "magnetic_order": "ferromagnetic", "kind_of_order_is_decided_in_this_method": false}, "notes_on_the_results": {"notes": ["The free electrons' plasma energy is 2.76 eV (3.3 across c and 0.7 along c). The plasmon is given for light polarised across c, where the crystal conducts best. That polarisation's ε₁ first rises through zero at 0.60 eV, but with an ε₂ of 19 that is too damped to count as a plasmon. The lowest zero that is sharp, or has little loss, is the plasmon at 17.92 eV.", "Up to 8 eV, the mean ε₂ of the transitions between bands has local peaks of 26 at 1.3 eV and 11 at 4.6 eV. For light polarised across c, the ε₂ of the transitions between bands is already over 1 at 0.3 eV, the lowest energy that is looked at, so no onset is given. A clear window, in which it stays under 1 just above the plasmon, is looked for only where the plasmon lies under 5 eV.", "At 633 nm, by axis, ε is −4.1 + 7.8i across c and 10 + 5.8i along c. Depending on the polarisation, it reflects 52% across c and 31% along c, a contrast of 21 points.", "Between 0.5 and 5 eV, a small sphere of it in water absorbs with its most prominent peak at 2.10 eV, where its cross-section for each volume is 23 μm² per μm³ and ε is −1.7 + 6.5i for the polarisation that absorbs most. By 5 eV that cross-section has risen further, to 54. The sphere's plasmon needs ε₁ near −3.5 and a small ε₂.", "From 0.3 eV, the lowest energy that is looked at, to 0.47 eV the crystal is hyperbolic: ε₁ is negative for one polarisation and positive for another, and in both larger in size than ε₂. The loss matters least at 0.30 eV, where ε is −85 + 55i across c and 22 + 6.6i along c. Its upper end is set by the negative ε₁, and just beyond it ε is −20 + 21i across c.", "The remaining notes are on the crystal's structure and ground state.", "The magnetic order is undecided, since the lowest states are too close to rank with confidence. DFT often gives a metal weak moments that the real one lacks, so this one's may not be real."]}, "run_times": {"this_property": ["r²SCAN+rVV10 single point with independent-particle optics (6 atoms, 768 k-points, 111 bands, k·p interpolation between the k-points, spin-polarised): 55 s on 16 vCPUs (AMD EPYC)."]}}